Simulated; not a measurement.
{"material": "amorphous SiO₂/largely crystalline HfO₂ with an oxide layer of 50% Sc and 50% Tc", "family": "dipole layers between amorphous silica and largely crystalline hafnia", "design": {"dopant": "Sc", "codopant": "Tc", "share": 50}, "added_cations_1e14_per_cm2": {"Sc": 3.63, "Tc": 3.63}, "method": "Learned potentials made this structure. NEP89 quenched the two films, and PET-MAD relaxed them, and then, with every mass set to 25 u, melted the middle of the stack at 5000 K, held it at 3200 K for 4.5 ps, cooled it to 1400 K in 9 ps and then to 100 K, and relaxed it. r²SCAN at 500 eV (PAW, Γ point, dipole correction) then relaxed it for up to 12 steps, towards 0.12 eV/Å. Atoms tagged 0 stayed where the potentials put them, and those tagged 2 moved as one body. The undoped stacks' and crystalline oxides' values were calculated beforehand in the DFT code, with the same PAW files. A threshold shift is the vacuum step of a blank, which is the same stack with a layer of HfO₂, less this stack's. In trials with Tc alone, no chain of bonds joined the silica to the hafnia in 8 of 11 cells. The shift of such a cell is that of two separate faces with the oxide between them, and not of a bonded gate stack.", "check_against_measurements": "This method missed its check: for six elements, differences between mean shifts were 0.32 V off, where 0.25 was allowed and predicting no change gives 0.44. That supports a large change's direction, and not its size. The other quantities are unchecked. Measured with Sc alone, in other stacks: −0.05 V for a whole film of its oxide, with fixed charge taken out (Adachi et al., ECS Transactions 11(4), 157, 2007). No measured shift was compared for Tc.", "limits": "There is no silicon channel, gate metal or fixed charge, and the layer was put at the interface by hand. The potentials have no explicit long-range electrostatics. PET-MAD's energies favour large dipoles more than r²SCAN's do, so it probably exaggerates differences between layers. The slab's free faces can set its gap. The melt's height is fixed by an assumed volume for each oxide, which the added thickness mostly repeats.", "note": "This is one small glass. Its step scatters from glass to glass by 0.6 to 1.2 V, depending on the layer, so only the mean of many is a prediction. A state's shares are as the DFT code divides it among the atoms, and another division would give other shares.", "zero_of_the_shifts": "The blank only adds HfO₂ to HfO₂, which should shift nothing, yet its vacuum step lies 0.26 ± 0.05 V from that of the stack with no layer, for an unknown cause. So the zero of these shifts is unsure by about that much, and those from the blank were mostly more negative than the measured ones. This layer's mean shift is negative from the blank and positive from the stack with no layer, so the calculation doesn't show which way it moves a threshold.", "threshold_shift_of_all_cells_V": {"mean": -0.241, "standard_error": 0.084, "cells": 105, "mean_from_the_stack_with_no_layer": 0.039}, "r2SCAN": {"vacuum_step_hafnia_less_silica_eV": -1.442, "slab_gap_eV": 1.078, "highest_filled_state_shares": {"O": 0.93, "Si": 0.04, "Hf": 0.0, "Tc": 0.0, "Sc": 0.03}, "lowest_empty_state_shares": {"O": 0.48, "Si": 0.0, "Hf": 0.02, "Tc": 0.49, "Sc": 0.01}, "threshold_shift_V": 0.474, "largest_force_left_eV_per_angstrom": 0.106, "dopants": {"Sc": {"effective_coordination_number": 4.91, "oxygen_bond_angstrom": 2.066, "share_of_its_oxygens_on_Si": 0.14, "share_of_its_oxygens_on_Hf": 0.73}, "Tc": {"effective_coordination_number": 4.05, "oxygen_bond_angstrom": 1.74, "share_of_its_oxygens_on_Si": 0.0, "share_of_its_oxygens_on_Hf": 0.5}}, "Si_O_Si_bridges": 48, "oxygens_on_one_Si": 1, "O_O_bonds": 0}, "structure_from_the_learned_potentials": {"cell_angstrom": [10.5, 10.5, 31.0], "elements": "O O O Si O O Si O O Si Si Si O O Si Si O Si O Si O Si Si Si O O Si O Si O O O Si Si O O Si O O Si O O Si O O O O O O O O O O Si O Si Si O O Si O O O O O O O O Si O O O O Hf Hf O O O O O O O O Hf Hf O O Hf O O O Hf O O O O Hf Hf O O O O Hf O Hf O O O Hf O Hf Hf O O O O O Hf Hf Hf O O O Hf Hf O O Hf O Hf O O O Hf O Hf O O O O Hf O Hf O Tc O O O Sc O Tc O O O O O O Sc Sc O Tc O O O O O Tc O Sc O O O", "tags": "0110111100111100010000100000110111010111101111010000110011100111100010102121122122212112121111111122221112222122121112211221221112222211211222111111111111111111111111111111", "positions_angstrom": [[9.99, 1.163, 5.577], [6.525, 1.287, 11.22], [4.104, 7.269, 10.902], [6.334, 0.602, 7.367], [10.093, 8.246, 9.538], [7.747, 5.311, 12.591], [8.347, 3.913, 12.034], [0.37, 9.357, 11.602], [8.33, 4.993, 8.069], [7.31, 4.896, 9.333], [10.454, 1.712, 9.473], [4.087, 8.529, 9.905], [8.227, 9.718, 10.886], [0.669, 2.716, 10.511], [10.016, 8.405, 7.957], [2.273, 7.023, 7.187], [2.165, 5.665, 6.289], [7.547, 6.645, 11.722], [5.89, 4.426, 8.653], [10.462, 2.546, 6.366], [2.137, 4.033, 8.358], [7.879, 7.685, 6.143], [3.762, 4.329, 12.029], [8.198, 4.75, 6.452], [9.816, 9.944, 7.457], [5.176, 10.099, 6.815], [4.969, 8.501, 7.037], [7.59, 0.715, 6.348], [6.033, 2.115, 12.778], [7.152, 6.293, 10.166], [8.616, 7.689, 7.581], [4.893, 3.192, 12.186], [0.85, 3.959, 11.512], [9.502, 8.736, 10.964], [2.608, 6.528, 8.712], [7.987, 3.899, 10.428], [9.007, 10.452, 6.132], [2.219, 3.86, 12.434], [3.643, 4.68, 10.438], [7.568, 0.56, 10.22], [2.649, 0.05, 11.871], [3.49, 7.952, 6.592], [4.696, 7.192, 12.395], [8.934, 7.478, 11.805], [8.916, 1.436, 9.877], [5.039, 0.592, 13.108], [8.546, 9.016, 5.38], [9.958, 4.014, 12.333], [6.987, 0.029, 8.732], [0.841, 7.789, 7.236], [8.214, 6.169, 5.61], [1.482, 3.083, 6.005], [4.194, 5.713, 12.876], [4.197, 10.109, 12.142], [6.249, 7.796, 6.299], [5.566, 3.624, 7.254], [2.389, 5.142, 9.525], [6.298, 7.398, 12.417], [0.936, 0.43, 9.635], [2.477, 4.132, 6.773], [10.492, 2.224, 7.949], [7.62, 2.732, 12.815], [4.838, 9.738, 10.713], [2.535, 9.006, 9.771], [10.075, 5.666, 21.354], [5.664, 2.043, 7.567], [4.088, 3.887, 6.626], [4.992, 8.235, 8.626], [1.61, 9.964, 10.726], [6.736, 4.058, 6.206], [1.102, 5.245, 10.523], [9.41, 3.754, 6.022], [3.539, 0.382, 23.606], [6.138, 7.168, 17.21], [2.127, 5.639, 24.091], [2.794, 9.475, 15.368], [2.329, 9.232, 21.936], [8.748, 2.14, 25.571], [8.75, 9.136, 25.572], [4.79, 5.786, 21.503], [1.012, 0.39, 23.806], [6.263, 3.891, 23.806], [0.69, 9.14, 25.618], [6.753, 2.193, 20.046], [10.043, 0.389, 25.198], [9.838, 7.73, 19.525], [7.901, 3.922, 19.918], [2.128, 9.139, 24.092], [1.87, 0.859, 17.137], [8.748, 5.641, 25.573], [5.856, 2.46, 14.457], [9.134, 3.956, 21.559], [8.056, 7.342, 16.962], [5.325, 3.512, 20.483], [7.618, 5.565, 22.042], [6.784, 1.94, 17.862], [3.418, 7.285, 21.473], [0.101, 0.583, 18.081], [8.791, 7.384, 23.614], [3.498, 9.137, 25.564], [8.791, 0.384, 23.615], [0.689, 2.14, 25.619], [7.164, 0.024, 17.404], [5.406, 0.68, 20.557], [9.843, 7.852, 17.6], [6.264, 0.392, 23.806], [3.538, 3.886, 23.608], [1.01, 3.889, 23.803], [4.791, 7.389, 25.193], [5.344, 7.964, 15.676], [7.379, 9.14, 24.099], [2.126, 2.14, 24.091], [10.087, 9.039, 21.71], [5.937, 2.139, 25.619], [2.33, 5.548, 22.015], [0.649, 7.528, 15.971], [7.593, 2.063, 21.909], [4.791, 0.388, 25.192], [10.043, 3.888, 25.197], [9.231, 0.45, 21.508], [10.136, 2.255, 21.605], [1.013, 7.388, 23.805], [6.264, 7.391, 23.808], [3.589, 4.06, 21.459], [4.791, 3.889, 25.192], [5.938, 5.639, 25.62], [7.243, 7.335, 20.186], [6.465, 9.254, 20.393], [7.617, 9.253, 21.997], [7.378, 2.14, 24.098], [3.496, 2.137, 25.562], [3.498, 5.64, 25.563], [0.691, 5.638, 25.618], [10.043, 7.388, 25.197], [2.894, 2.12, 21.771], [8.947, 7.304, 21.424], [3.54, 7.385, 23.607], [0.224, 0.362, 19.973], [0.978, 9.225, 18.051], [8.788, 3.888, 23.615], [7.378, 5.64, 24.1], [5.938, 9.141, 25.619], [3.656, 0.26, 21.463], [5.059, 6.168, 18.799], [4.02, 4.859, 17.89], [2.309, 7.458, 19.936], [5.728, 5.123, 16.768], [3.14, 4.471, 19.379], [6.418, 5.434, 20.442], [4.508, 0.197, 16.964], [3.054, 10.04, 17.687], [4.769, 8.844, 21.302], [4.25, 8.684, 13.081], [0.18, 9.803, 14.457], [6.213, 9.016, 18.316], [6.786, 10.402, 15.552], [8.229, 3.944, 16.144], [5.058, 9.738, 14.968], [0.987, 8.867, 20.23], [9.111, 9.939, 17.348], [1.339, 8.64, 14.787], [10.11, 2.629, 17.758], [7.916, 0.332, 19.808], [4.278, 3.228, 17.299], [3.356, 8.391, 17.634], [0.392, 4.035, 15.477], [9.828, 4.068, 16.758], [1.682, 7.753, 13.413], [6.135, 3.153, 16.185], [10.06, 5.564, 17.592], [2.925, 5.61, 16.89], [3.062, 10.411, 19.422]]}, "structure_after_r2SCAN": {"cell_angstrom": [10.5, 10.5, 31.0], "elements": "O O O Si O O Si O O Si Si Si O O Si Si O Si O Si O Si Si Si O O Si O Si O O O Si Si O O Si O O Si O O Si O O O O O O O O O O Si O Si Si O O Si O O O O O O O O Si O O O O Hf Hf O O O O O O O O Hf Hf O O Hf O O O Hf O O O O Hf Hf O O O O Hf O Hf O O O Hf O Hf Hf O O O O O Hf Hf Hf O O O Hf Hf O O Hf O Hf O O O Hf O Hf O O O O Hf O Hf O Tc O O O Sc O Tc O O O O O O Sc Sc O Tc O O O O O Tc O Sc O O O", "tags": "0110111100111100010000100000110111010111101111010000110011100111100010102121122122212112121111111122221112222122121112211221221112222211211222111111111111111111111111111111", "positions_angstrom": [[9.99, 1.163, 5.577], [6.528, 1.214, 11.205], [4.142, 7.17, 10.841], [6.334, 0.602, 7.367], [10.092, 8.222, 9.538], [7.742, 5.274, 12.589], [8.345, 3.882, 12.011], [0.336, 9.36, 11.598], [8.33, 4.993, 8.069], [7.31, 4.896, 9.333], [10.467, 1.686, 9.463], [4.061, 8.463, 9.892], [8.204, 9.661, 10.871], [0.68, 2.684, 10.504], [10.016, 8.405, 7.957], [2.273, 7.023, 7.187], [2.165, 5.665, 6.289], [7.55, 6.617, 11.732], [5.89, 4.426, 8.653], [10.462, 2.546, 6.366], [2.137, 4.033, 8.358], [7.879, 7.685, 6.143], [3.764, 4.236, 12.007], [8.198, 4.75, 6.452], [9.816, 9.944, 7.457], [5.176, 10.099, 6.815], [4.969, 8.501, 7.037], [7.59, 0.715, 6.348], [6.057, 2.002, 12.702], [7.156, 6.284, 10.176], [8.616, 7.689, 7.581], [4.878, 3.082, 12.177], [0.854, 3.929, 11.5], [9.49, 8.7, 10.961], [2.608, 6.528, 8.712], [7.98, 3.88, 10.41], [9.007, 10.452, 6.132], [2.216, 3.806, 12.423], [3.64, 4.612, 10.423], [7.586, 0.515, 10.203], [2.619, 0.008, 11.866], [3.49, 7.952, 6.592], [4.695, 7.096, 12.345], [8.938, 7.447, 11.822], [8.938, 1.39, 9.893], [5.042, 0.446, 13.075], [8.546, 9.016, 5.38], [9.956, 3.992, 12.309], [6.987, 0.029, 8.732], [0.841, 7.789, 7.236], [8.214, 6.169, 5.61], [1.482, 3.083, 6.005], [4.216, 5.621, 12.838], [4.152, 10.028, 12.113], [6.249, 7.796, 6.299], [5.566, 3.624, 7.254], [2.397, 5.13, 9.522], [6.29, 7.363, 12.423], [0.954, 0.403, 9.608], [2.477, 4.132, 6.773], [10.492, 2.224, 7.949], [7.628, 2.682, 12.764], [4.804, 9.672, 10.696], [2.503, 8.928, 9.8], [10.181, 5.173, 21.098], [5.664, 2.043, 7.567], [4.088, 3.887, 6.626], [4.992, 8.235, 8.626], [1.588, 9.928, 10.715], [6.736, 4.058, 6.206], [1.113, 5.225, 10.525], [9.41, 3.754, 6.022], [3.68, -0.121, 23.384], [6.115, 6.771, 16.995], [2.268, 5.136, 23.869], [2.715, 8.957, 15.255], [2.447, 8.723, 21.713], [8.889, 1.637, 25.349], [8.89, 8.633, 25.35], [4.909, 5.275, 21.298], [1.153, -0.114, 23.584], [6.404, 3.387, 23.584], [0.831, 8.637, 25.396], [6.836, 1.718, 19.844], [10.184, -0.115, 24.976], [9.945, 7.281, 19.273], [7.999, 3.432, 19.696], [2.269, 8.636, 23.87], [1.939, 0.453, 16.988], [8.89, 5.137, 25.351], [5.919, 2.229, 14.38], [9.244, 3.464, 21.331], [8.06, 6.844, 16.806], [5.395, 3.045, 20.181], [7.736, 5.071, 21.808], [6.841, 1.49, 17.708], [3.529, 6.783, 21.25], [0.185, 0.127, 17.845], [8.932, 6.88, 23.392], [3.639, 8.634, 25.342], [8.932, -0.119, 23.393], [0.83, 1.637, 25.397], [7.305, -0.412, 17.261], [5.51, 0.191, 20.366], [9.85, 7.362, 17.359], [6.405, -0.112, 23.584], [3.679, 3.383, 23.386], [1.151, 3.386, 23.581], [4.932, 6.886, 24.971], [5.394, 7.616, 15.455], [7.52, 8.637, 23.877], [2.267, 1.637, 23.869], [10.217, 8.543, 21.476], [6.078, 1.636, 25.398], [2.453, 5.052, 21.793], [0.591, 6.984, 15.69], [7.708, 1.571, 21.688], [4.932, -0.115, 24.97], [10.184, 3.385, 24.975], [9.347, -0.043, 21.279], [10.246, 1.757, 21.361], [1.154, 6.885, 23.583], [6.405, 6.887, 23.586], [3.701, 3.561, 21.253], [4.932, 3.386, 24.97], [6.079, 5.136, 25.398], [7.346, 6.856, 19.951], [6.568, 8.766, 20.187], [7.746, 8.77, 21.766], [7.519, 1.637, 23.876], [3.637, 1.634, 25.34], [3.639, 5.137, 25.341], [0.832, 5.135, 25.396], [10.184, 6.885, 24.975], [3.013, 1.615, 21.57], [9.068, 6.812, 21.191], [3.681, 6.882, 23.385], [0.328, -0.14, 19.716], [1.142, 8.753, 17.737], [8.929, 3.384, 23.393], [7.519, 5.137, 23.878], [6.079, 8.638, 25.397], [3.776, -0.243, 21.274], [5.051, 5.758, 18.643], [4.016, 4.449, 17.765], [2.417, 6.97, 19.711], [5.708, 4.751, 16.597], [3.118, 4.034, 19.227], [6.528, 4.956, 20.214], [4.432, -0.26, 16.692], [3.06, 9.523, 17.515], [4.886, 8.341, 21.091], [4.178, 8.566, 13.006], [0.114, 9.396, 14.405], [6.271, 8.608, 18.108], [6.864, 10.072, 15.423], [8.231, 3.563, 16.015], [5.144, 9.442, 14.814], [1.118, 8.384, 19.997], [9.222, 9.426, 17.132], [1.274, 8.198, 14.602], [10.077, 2.138, 17.56], [8.019, -0.147, 19.563], [4.277, 2.83, 17.145], [3.526, 7.9, 17.478], [0.369, 3.547, 15.289], [9.839, 3.603, 16.592], [1.62, 7.463, 13.14], [6.154, 2.792, 16.128], [10.131, 5.074, 17.44], [2.921, 5.192, 16.759], [3.13, 9.912, 19.236]]}, "run_times": ["melt and quench of 2 cells with the learned potential PET-MAD, 64 runs (172 atoms): 2,296 to 7,483 s each on 4 vCPUs (AMD EPYC, Intel Xeon).", "r²SCAN relaxation, 128 runs (172 atoms): 174 to 1,281 s each on 16 vCPUs (AMD EPYC, Intel Xeon).", "HSE06 single point, 4 runs (172 atoms): 741 to 2,002 s each on 16 vCPUs (AMD EPYC, Intel Xeon)."]}